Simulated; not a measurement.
{"formula": "Cs2RbSb2Br9", "space_group": "P-3m1", "property": "effective masses", "method": {"name": "r²SCAN+rVV10 without spin–orbit coupling or phonons, as the bare bands' conductivity masses, averaged over each edge's carriers at 300 K", "program": "The DFT code and BoltzTraP2 26.3.1", "known_error": "In our tests against HSE06 with spin–orbit coupling, r²SCAN's mean masses were 8% off for the electrons of 12 semiconductors and 13% off for the holes of nine, which were mostly too light."}, "notes": ["A carrier's mass is the harmonic mean over directions.", "The distance to the next band is the least at one k-point, among the states within 0.1 eV of the edge.", "Spin–orbit coupling on its heavy atoms can change the masses markedly.", "The remaining notes are on the crystal's structure and ground state.", "The gap of a halide in r²SCAN+rVV10 is typically 25 to 35% too narrow, by our tests.", "With spin–orbit coupling a gap in r²SCAN+rVV10 is usually too narrow, so it needn't be nearer the real one than the gap without."], "caution": "Some of these results are doubtful; see the notes after them.", "values": {"electron_mass_mₑ": 0.42, "electron_masses_by_direction_mₑ": {"in the ab plane": 0.4, "along c": 0.45}, "electron_density_of_states_mass_mₑ": 0.66, "effective_density_of_conduction_states_at_300_K_per_cm3": 1.4e+19, "conduction_bottom_at": "Γ", "distance_to_the_next_conduction_band_eV": 0.28, "hole_mass_mₑ": 0.94, "hole_masses_by_direction_mₑ": {"in the ab plane": 2.1, "along c": 0.44}, "hole_density_of_states_mass_mₑ": 2.2, "effective_density_of_valence_states_at_300_K_per_cm3": 8.1e+19, "valence_top_at": "Γ", "distance_to_the_next_valence_band_eV": 1.23}, "structure": {"cell": {"a": 7.789, "c": 9.672}, "sites": [["Cs", "2d", "1/3", "2/3", 0.3314], ["Rb", "1a", 0, 0, 0], ["Sb", "2d", "1/3", "2/3", 0.8089], ["Br", "3e", 0.5, 0, 0], ["Br", "6i", 0.1662, 0.8338, 0.6616]], "relaxed_in": "r²SCAN+rVV10", "starting_structure": "a calculated one, made by putting other elements into a structure from the Materials Project or the Crystallography Open Database and relaxing it with the learned potential PET-OMat"}, "ground_state": {"method": "r²SCAN+rVV10", "program": "dft", "energy_above_hull_meV_per_atom": 6, "magnetic_order": "none"}, "notes_on_the_results": {"notes": ["With spin–orbit coupling the conduction bottom is at A, so the electrons' masses may differ from these."]}, "run_times": {"this_property": ["r²SCAN+rVV10 single point with band energies, 5 runs (14 atoms, 18 k-points): from 6 s (bands at 20 k-points) to 25 s (bands at 320 k-points) on 16 vCPUs (AMD EPYC), summing to 67 s.", "r²SCAN+rVV10 single point with band energies (14 atoms, 18 k-points, bands at 1 k-point): 12 s on 4 vCPUs (Intel Xeon).", "BoltzTraP2, band interpolation and Boltzmann transport (14 atoms, 4 bands, 318 irreducible k-points): 3 s on 4 vCPUs (Intel Xeon).", "Together these used 19 vCPU-minutes."]}}